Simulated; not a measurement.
{"formula": "Mg30ZnCoO32", "space_group": "P4/mmm", "property": "magnetic ground state among collinear orders", "method": {"name": "r²SCAN+U (U = 2.3 eV on Co)", "program": "dft", "known_error": "On oxides and halides with a U in our tests, it told rightly whether a magnet has a net moment or is an antiferromagnet in 158 of 184, missed measured ordered moments by 0.3 μB on average, and gave an order to 10 of 11 that really have none. Its competing phases and elements may have used any of our builds. Put on one zero, their energies agreed within 0.13 meV per atom in nine of ten, but about one magnetic run in fifty ended in another state."}, "notes": ["The moments are spins alone, and a site's is that within a sphere whose radius is about 0.4 of its atom's shortest bond.", "A label such as O2 counts that element's sites, in the structure's order.", "In our tests on oxides, the gap in r²SCAN with a U missed measured ones by 0.5 eV on average, and was about as often too wide as too narrow."], "caution": "Some of these results are doubtful; see the notes after them.", "values": {"magnetic_order": "ferromagnetic", "kind_of_order_is_decided_in_this_method": false, "net_moment_μB_per_formula_unit": 3.0, "magnetisation_T": 0.059, "site_moments_μB": {"Co": 2.6, "O2": 0.04, "O7": 0.04}, "list_of_orders": [{"order": "spins opposed in 1/3 of the Co–Co pairs at 8.42 Å", "energy_meV_per_magnetic_atom": 0.0}, {"order": "parallel spins", "energy_meV_per_magnetic_atom": 0}, {"order": "spins opposed in 2/3 of the Co–Co pairs at 8.42 Å", "energy_meV_per_magnetic_atom": 0.0}, {"order": "spins opposed in all of the Co–Co pairs at 8.42 Å", "energy_meV_per_magnetic_atom": 0.1}]}, "structure": {"cell": {"a": 8.417, "c": 8.417}, "sites": [["Mg", "1a", 0, 0, 0], ["Mg", "1b", 0, 0, 0.5], ["Mg", "2e", 0, 0.5, 0.5], ["Mg", "2f", 0, 0.5, 0], ["Mg", "4j", 0.2501, 0.2501, 0], ["Mg", "4k", 0.2502, 0.2502, 0.5], ["Mg", "8s", 0.2501, 0, 0.25], ["Mg", "8t", 0.2501, 0.5, 0.25], ["Zn", "1c", 0.5, 0.5, 0], ["Co", "1d", 0.5, 0.5, 0.5], ["O", "2g", 0, 0, 0.25], ["O", "2h", 0.5, 0.5, 0.2498], ["O", "4i", 0, 0.5, 0.25], ["O", "4l", 0.2498, 0, 0], ["O", "4m", 0.2498, 0, 0.5], ["O", "4n", 0.247, 0.5, 0], ["O", "4o", 0.2469, 0.5, 0.5], ["O", "8r", 0.2504, 0.2504, 0.25]], "relaxed_in": "r²SCAN+U (U = 2.3 eV on Co)", "starting_structure": "a calculated one from the Materials Project"}, "ground_state": {"method": "r²SCAN+U", "program": "dft", "energy_above_hull_meV_per_atom": 3}, "notes_on_the_results": {"notes": ["By their coarse meshes of k-points, the list's energies can be several meV off.", "The magnetic order is undecided, since the lowest states are too close to rank with confidence. One of them has opposed spins and no net moment, and the values are for another. The spins lie 8.4 Å or more apart and hardly couple, so they would be paramagnetic at all but the lowest temperatures.", "This is the lowest state found from seven collinear starts. The list's distances and energies, per Co, are from rougher runs with fewer k-points, on the structure relaxed from parallel spins. With the full k-points, and relaxed only where that promised a gain, the best other state lies within 0.1 meV per Co of it. In the rougher runs, an opposed order at +0.1 meV per Co has a gap in r²SCAN+U that is 0.18 eV wider than parallel spins'. The list leaves out the state without moments, which lies at +2247.", "The electrons with a U may settle in several states, and this is the lowest that a search found in this cell. The orbitals with a U have less symmetry than the starting structure, and the atoms were free to follow. A run that starts from free atoms' orbitals, with high parallel spins, ends instead in a metal. That lies 15 meV per atom above the lowest state that a search of the orbitals finds, with both on a starting guess that a learned potential had relaxed and DFT hadn't."]}}